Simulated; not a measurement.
{"material": "amorphous SiO₂/largely crystalline HfO₂ with an oxide layer of 50% Ag and 50% Mg", "family": "dipole layers between amorphous silica and largely crystalline hafnia", "design": {"dopant": "Mg", "codopant": "Ag", "share": 50}, "added_cations_1e14_per_cm2": {"Ag": 3.63, "Mg": 3.63}, "method": "Learned potentials made this structure. NEP89 quenched the two films, and PET-MAD relaxed them, and then, with every mass set to 25 u, melted the middle of the stack at 5000 K, held it at 3200 K for 4.5 ps, cooled it to 1400 K in 9 ps and then to 100 K, and relaxed it. r²SCAN at 500 eV (PAW, Γ point, dipole correction) then relaxed it for up to 12 steps, towards 0.12 eV/Å. Atoms tagged 0 stayed where the potentials put them, and those tagged 2 moved as one body. The undoped stacks' and crystalline oxides' values were calculated beforehand in the DFT code, with the same PAW files. A threshold shift is the vacuum step of a blank, which is the same stack with a layer of HfO₂, less this stack's.", "check_against_measurements": "This method missed its check: for six elements, differences between mean shifts were 0.32 V off, where 0.25 was allowed and predicting no change gives 0.44. That supports a large change's direction, and not its size. The other quantities are unchecked. No measured shift was compared for Ag.", "limits": "There is no silicon channel, gate metal or fixed charge, and the layer was put at the interface by hand. The potentials have no explicit long-range electrostatics. PET-MAD's energies favour large dipoles more than r²SCAN's do, so it probably exaggerates differences between layers. The slab's free faces can set its gap. The melt's height is fixed by an assumed volume for each oxide, which the added thickness mostly repeats.", "note": "This is one small glass. Its step scatters from glass to glass by 0.6 to 1.2 V, depending on the layer, so only the mean of many is a prediction. A state's shares are as the DFT code divides it among the atoms, and another division would give other shares.", "zero_of_the_shifts": "The blank only adds HfO₂ to HfO₂, which should shift nothing, yet its vacuum step lies 0.26 ± 0.05 V from that of the stack with no layer, for an unknown cause. So the zero of these shifts is unsure by about that much, and those from the blank were mostly more negative than the measured ones.", "threshold_shift_of_all_cells_V": {"mean": -0.776, "standard_error": 0.081, "cells": 123, "mean_from_the_stack_with_no_layer": -0.506}, "r2SCAN": {"vacuum_step_hafnia_less_silica_eV": -0.019, "slab_gap_eV": 2.156, "highest_filled_state_shares": {"O": 0.37, "Si": 0.0, "Hf": 0.02, "Mg": 0.01, "Ag": 0.6}, "lowest_empty_state_shares": {"O": 0.37, "Si": 0.02, "Hf": 0.05, "Mg": 0.02, "Ag": 0.54}, "threshold_shift_V": -0.865, "largest_force_left_eV_per_angstrom": 0.116, "dopants": {"Ag": {"effective_coordination_number": 3.13, "oxygen_bond_angstrom": 2.273, "share_of_its_oxygens_on_Si": 0.27, "share_of_its_oxygens_on_Hf": 0.73}, "Mg": {"effective_coordination_number": 3.65, "oxygen_bond_angstrom": 1.978, "share_of_its_oxygens_on_Si": 0.4, "share_of_its_oxygens_on_Hf": 0.67}}, "Si_O_Si_bridges": 46, "oxygens_on_one_Si": 4, "O_O_bonds": 0}, "structure_from_the_learned_potentials": {"cell_angstrom": [10.5, 10.5, 28.0], "elements": "O Si O O O O Si O O O Si O O Si O O Si Si Si O O Si O O O Si Si O Si O O O Si O O Si Si O O Si O Si O Si O O O O Si Si O O Si O O Si O O Si O O O O O O O Si O O O Si O O O Hf O O O O O Hf O O Hf O O Hf O O O Hf O O O Hf O O O Hf O Hf O O O O O O O O O O O Hf O O Hf Hf Hf O O Hf O O Hf Hf Hf Hf Hf Hf Hf O O O Hf Hf Hf O O O O O O Hf O O Mg O O Mg O Mg Ag Ag O Mg Ag Ag O", "tags": "01001000101100110111010010110011010010011000100000010010000101110110111111221222111211221221211221211122211212222211212222212122211111112111121211111111111111", "positions_angstrom": [[7.891, 5.193, 6.262], [9.258, 1.733, 10.315], [6.822, 0.282, 7.992], [1.609, 0.13, 7.943], [1.715, 1.65, 10.259], [0.536, 1.276, 5.821], [8.693, 3.921, 6.927], [8.406, 7.182, 7.964], [3.907, 8.944, 12.074], [0.491, 7.145, 7.856], [8.988, 4.613, 10.053], [7.752, 1.886, 9.794], [2.058, 3.404, 5.313], [9.74, 7.282, 8.902], [9.861, 6.056, 10.06], [7.227, 9.154, 9.897], [4.563, 2.6, 8.201], [2.831, 7.812, 11.509], [3.566, 4.932, 11.382], [7.583, 5.099, 10.68], [5.439, 8.671, 7.696], [8.609, 9.345, 10.73], [3.94, 5.146, 5.174], [1.858, 6.798, 5.583], [3.205, 5.16, 9.807], [4.308, 0.776, 5.872], [6.172, 5.847, 10.909], [1.32, 8.06, 11.851], [6.03, 9.64, 8.846], [7.02, 7.79, 5.79], [6.813, 8.774, 14.186], [3.68, 1.028, 11.821], [7.302, 1.797, 8.258], [9.741, 8.628, 9.784], [4.41, 7.724, 5.428], [0.564, 7.515, 6.26], [7.358, 7.759, 13.054], [9.622, 7.086, 5.632], [4.414, 2.258, 5.124], [3.065, 2.2, 10.937], [9.148, 0.33, 11.18], [1.221, 1.483, 8.745], [6.127, 2.892, 8.299], [3.434, 6.524, 5.91], [5.183, 4.724, 11.568], [3.928, 3.719, 7.247], [5.436, 10.142, 5.515], [4.317, 1.161, 7.464], [8.194, 6.815, 6.383], [3.628, 3.622, 5.658], [8.135, 2.38, 6.974], [3.219, 6.309, 12.166], [0.884, 2.815, 6.242], [3.536, 6.479, 7.52], [10.114, 1.385, 8.988], [1.424, 10.497, 6.321], [8.848, 4.271, 8.487], [2.868, 0.084, 5.584], [5.616, 8.594, 6.079], [9.626, 3.284, 10.779], [0.703, 9.109, 6.002], [6.34, 7.08, 11.966], [2.85, 3.545, 11.83], [4.866, 10.121, 9.86], [10.112, 3.799, 6.153], [4.031, 2.555, 9.702], [3.857, 6.481, 9.096], [1.507, 2.741, 7.758], [5.461, 6.393, 9.538], [6.725, 4.715, 15.488], [4.693, 10.273, 11.488], [3.186, 7.724, 9.893], [1.061, 3.676, 18.22], [8.377, 6.18, 17.176], [10.123, 0.625, 21.347], [8.376, 10.009, 21.06], [8.509, 8.72, 17.019], [6.624, 9.687, 22.872], [8.374, 7.285, 20.868], [8.371, 2.035, 20.86], [6.92, 4.677, 17.478], [5.601, 7.099, 16.6], [1.072, 0.809, 17.01], [4.873, 8.539, 22.449], [6.719, 5.964, 19.18], [3.203, 2.634, 17.39], [1.372, 8.541, 22.453], [1.372, 4.762, 21.062], [8.58, 3.773, 18.391], [4.872, 10.01, 21.057], [8.372, 3.286, 22.446], [6.509, 2.655, 17.505], [8.374, 4.76, 21.06], [10.101, 0.952, 19.151], [8.325, 7.58, 18.745], [3.124, 1.994, 22.816], [3.128, 7.245, 22.825], [7.837, 3.072, 13.25], [6.623, 5.874, 21.351], [3.182, 0.62, 19.249], [4.917, 9.991, 18.802], [5.13, 1.986, 14.594], [4.871, 4.762, 21.061], [6.62, 7.246, 22.82], [6.622, 1.994, 22.814], [6.325, 8.486, 18.84], [8.667, 0.913, 16.972], [4.869, 7.286, 20.865], [3.583, 8.451, 18.558], [4.871, 2.035, 20.86], [10.119, 1.993, 22.819], [1.372, 10.01, 21.06], [3.122, 0.625, 21.345], [1.37, 7.288, 20.87], [3.155, 4.946, 15.502], [1.609, 1.768, 18.588], [8.374, 8.538, 22.451], [10.076, 4.891, 17.506], [3.122, 9.687, 22.872], [1.369, 2.038, 20.863], [4.871, 3.286, 22.446], [10.124, 9.685, 22.876], [10.12, 7.243, 22.828], [1.339, 7.478, 18.665], [10.122, 5.876, 21.354], [10.084, 9.977, 17.536], [1.371, 3.288, 22.448], [6.625, 0.623, 21.344], [3.122, 5.876, 21.353], [8.142, 1.819, 18.628], [9.685, 4.166, 15.723], [3.033, 6.006, 19.087], [6.603, 0.647, 19.256], [2.778, 4.658, 17.426], [4.945, 6.912, 18.531], [4.91, 2.09, 16.491], [6.622, 4.434, 22.874], [10.078, 5.337, 13.059], [4.884, 0.153, 16.891], [10.055, 8.693, 19.111], [1.241, 6.06, 17.181], [10.122, 4.434, 22.876], [8.553, 4.591, 14.168], [3.121, 4.434, 22.876], [6.045, 0.18, 12.229], [6.34, 1.951, 13.075], [7.931, 6.614, 14.032], [10.096, 6.198, 19.189], [7.403, 7.528, 15.829], [4.846, 4.876, 17.589], [4.96, 5.588, 15.511], [2.835, 9.889, 16.427], [1.392, 5.055, 14.234], [8.596, 8.363, 12.082], [10.314, 6.931, 12.037], [4.908, 10.086, 14.426], [7.635, 0.033, 15.318], [1.131, 8.71, 17.119]]}, "structure_after_r2SCAN": {"cell_angstrom": [10.5, 10.5, 28.0], "elements": "O Si O O O O Si O O O Si O O Si O O Si Si Si O O Si O O O Si Si O Si O O O Si O O Si Si O O Si O Si O Si O O O O Si Si O O Si O O Si O O Si O O O O O O O Si O O O Si O O O Hf O O O O O Hf O O Hf O O Hf O O O Hf O O O Hf O O O Hf O Hf O O O O O O O O O O O Hf O O Hf Hf Hf O O Hf O O Hf Hf Hf Hf Hf Hf Hf O O O Hf Hf Hf O O O O O O Hf O O Mg O O Mg O Mg Ag Ag O Mg Ag Ag O", "tags": "01001000101100110111010010110011010010011000100000010010000101110110111111221222111211221221211221211122211212222211212222212122211111112111121211111111111111", "positions_angstrom": [[7.891, 5.193, 6.262], [9.258, 1.724, 10.333], [6.822, 0.282, 7.992], [1.609, 0.13, 7.943], [1.753, 1.603, 10.251], [0.536, 1.276, 5.821], [8.693, 3.921, 6.927], [8.406, 7.182, 7.964], [3.88, 8.91, 12.052], [0.491, 7.145, 7.856], [9.024, 4.596, 10.051], [7.761, 1.892, 9.788], [2.058, 3.404, 5.313], [9.74, 7.282, 8.902], [9.854, 6.062, 10.048], [7.228, 9.136, 9.869], [4.563, 2.6, 8.201], [2.824, 7.764, 11.491], [3.552, 4.891, 11.367], [7.591, 5.027, 10.654], [5.439, 8.671, 7.696], [8.611, 9.327, 10.704], [3.94, 5.146, 5.174], [1.858, 6.798, 5.583], [3.167, 5.128, 9.798], [4.308, 0.776, 5.872], [6.17, 5.761, 10.826], [1.309, 7.998, 11.817], [6.03, 9.64, 8.846], [7.02, 7.79, 5.79], [6.804, 8.501, 14.103], [3.749, 1.001, 11.805], [7.302, 1.797, 8.258], [9.748, 8.652, 9.736], [4.41, 7.724, 5.428], [0.564, 7.515, 6.26], [7.38, 7.59, 12.922], [9.622, 7.086, 5.632], [4.414, 2.258, 5.124], [3.095, 2.16, 10.935], [9.143, 0.305, 11.174], [1.221, 1.483, 8.745], [6.127, 2.892, 8.299], [3.434, 6.524, 5.91], [5.169, 4.679, 11.527], [3.928, 3.719, 7.247], [5.436, 10.142, 5.515], [4.317, 1.161, 7.464], [8.194, 6.815, 6.383], [3.628, 3.622, 5.658], [8.135, 2.38, 6.974], [3.232, 6.274, 12.149], [0.884, 2.815, 6.242], [3.536, 6.479, 7.52], [10.119, 1.369, 9.0], [1.424, 10.497, 6.321], [8.848, 4.271, 8.487], [2.868, 0.084, 5.584], [5.616, 8.594, 6.079], [9.699, 3.27, 10.728], [0.703, 9.109, 6.002], [6.329, 7.04, 11.811], [2.844, 3.505, 11.817], [4.838, 10.097, 9.827], [10.112, 3.799, 6.153], [4.044, 2.551, 9.701], [3.852, 6.429, 9.085], [1.507, 2.741, 7.758], [5.461, 6.271, 9.443], [6.836, 4.357, 15.182], [4.702, 10.21, 11.457], [3.214, 7.683, 9.885], [1.099, 3.174, 17.914], [8.447, 5.745, 16.903], [10.189, 0.113, 21.065], [8.442, 9.497, 20.778], [8.531, 8.298, 16.802], [6.69, 9.175, 22.589], [8.44, 6.773, 20.586], [8.437, 1.524, 20.578], [7.01, 4.218, 17.191], [5.622, 6.634, 16.343], [1.176, 0.287, 16.759], [4.938, 8.027, 22.167], [6.783, 5.449, 18.893], [3.256, 2.166, 17.188], [1.438, 8.029, 22.17], [1.438, 4.25, 20.78], [8.658, 3.305, 18.117], [4.938, 9.498, 20.775], [8.438, 2.774, 22.164], [6.602, 2.204, 17.265], [8.439, 4.248, 20.778], [10.17, 0.459, 18.883], [8.394, 7.106, 18.493], [3.19, 1.482, 22.534], [3.193, 6.733, 22.543], [7.968, 2.82, 12.926], [6.689, 5.362, 21.069], [3.25, 0.107, 18.965], [4.985, 9.481, 18.546], [5.204, 1.716, 14.464], [4.936, 4.25, 20.779], [6.685, 6.734, 22.537], [6.688, 1.482, 22.532], [6.378, 7.967, 18.591], [8.796, 0.506, 16.709], [4.935, 6.774, 20.583], [3.626, 7.941, 18.291], [4.936, 1.524, 20.578], [10.185, 1.481, 22.537], [1.438, 9.499, 20.777], [3.188, 0.113, 21.063], [1.435, 6.776, 20.588], [3.202, 4.51, 15.244], [1.674, 1.276, 18.325], [8.44, 8.026, 22.169], [10.143, 4.417, 17.242], [3.187, 9.175, 22.59], [1.435, 1.526, 20.58], [4.937, 2.774, 22.164], [10.19, 9.173, 22.593], [10.186, 6.731, 22.546], [1.406, 6.99, 18.388], [10.188, 5.364, 21.072], [10.155, 9.5, 17.28], [1.437, 2.777, 22.166], [6.69, 0.111, 21.062], [3.187, 5.365, 21.071], [8.218, 1.357, 18.378], [9.738, 3.744, 15.433], [3.103, 5.482, 18.814], [6.67, 0.151, 18.959], [2.83, 4.175, 17.156], [4.998, 6.403, 18.263], [4.968, 1.636, 16.343], [6.688, 3.923, 22.592], [10.146, 5.144, 12.848], [4.968, -0.318, 16.646], [10.141, 8.209, 18.85], [1.308, 5.576, 16.912], [10.188, 3.922, 22.594], [8.625, 4.312, 13.925], [3.186, 3.923, 22.594], [6.099, -0.007, 12.157], [6.48, 1.697, 13.032], [7.999, 6.374, 13.773], [10.16, 5.707, 18.914], [7.41, 7.135, 15.633], [4.922, 4.356, 17.277], [5.016, 5.123, 15.241], [2.896, 9.287, 16.122], [1.424, 4.768, 14.044], [8.609, 8.296, 12.015], [10.319, 6.86, 12.052], [4.852, 9.738, 14.266], [7.651, -0.312, 15.165], [1.139, 8.176, 16.815]]}, "run_times": ["melt and quench of 2 cells with the learned potential PET-MAD, 64 runs (158 atoms): 2,712 to 5,168 s each on 4 vCPUs (AMD EPYC, Intel Xeon).", "r²SCAN relaxation, 124 runs (158 atoms): 103 to 993 s each on 16 vCPUs (AMD EPYC, Intel Xeon).", "HSE06 single point, 3 runs (158 atoms): 887 to 1,082 s each on 16 vCPUs (Intel Xeon)."]}